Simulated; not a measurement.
{"formula": "Al2TeSe2", "space_group": "I4_1md", "property": "refractive index and optical absorption", "method": {"name": "r²SCAN+rVV10 by independent particles, moved to HSE06's gap, without excitons, local fields, phonons or spin–orbit coupling", "program": "dft", "known_error": "In our tests on 54 crystals with direct gaps over 1.2 eV, it missed the refractive index measured below the gap by 3% on average, while Abbe numbers were about a quarter too high, and absorption near the edge was often only half the measured."}, "notes": ["If p, d or f levels of Te form a band edge, spin–orbit coupling mixes them, which can brighten a weak or forbidden transition, though not one that parity forbids, and can shrink the spread between polarisations.", "The onsets share the error of HSE06's gap. In our tests on 150 semiconductors to which it gave 1 to 4 eV, HSE06 missed the measured gap by 0.3 eV on average, and was up to about 1 eV too narrow in ionic ones.", "Coordinates of k are in the reciprocal axes of the conventional cell.", "The remaining notes are on the crystal's structure and ground state.", "The gap in r²SCAN+rVV10 is typically 20 to 30% too narrow, by our tests.", "With spin–orbit coupling a gap in r²SCAN+rVV10 is usually too narrow, so it needn't be nearer the real one than the gap without."], "caution": "Some of these results are doubtful; see the notes after them.", "structure": {"cell": {"a": 7.27, "c": 10.669}, "sites": [["Al", "8b", 0, 0.2213, 0], ["Te", "4a", 0, 0, 0.6017], ["Se", "8b", 0, 0.25, 0.2249]], "relaxed_in": "r²SCAN+rVV10", "starting_structure": "a calculated one, made by putting other elements into a structure from the Materials Project or the Crystallography Open Database and relaxing it with the learned potential PET-OMat"}, "values": {"refractive_index_at_long_wavelengths": 2.41, "electronic_permittivity": 5.8, "refractive_index_at_589_nm": 2.55, "birefringence_at_long_wavelengths": 0.0, "birefringence_at_589_nm": 0.008, "abbe_number": 13, "onset_of_direct_absorption_at_1_per_μm_eV": 3.44, "onset_above_band_gap_eV": 0.15, "onset_of_direct_absorption_at_10_per_μm_eV": 3.62, "direct_absorption_at_589_nm_per_μm": 0, "efficiency_of_an_ideal_solar_cell_0.5_μm_thick_by_direct_absorption_percent": 1.5}, "ground_state": {"method": "r²SCAN+rVV10", "program": "dft", "energy_above_hull_meV_per_atom": 0, "magnetic_order": "none"}, "notes_on_the_results": {"notes": ["Every transition is moved up by 0.37 eV, which makes the least direct gap 3.40 eV, as in HSE06. The band gap in HSE06 is 3.29 eV, and without phonons nothing is absorbed between the two.", "The transition across r²SCAN+rVV10's least direct gap, at the zone-boundary point k = (0.5, 0, 0.5), is weak: its Kane energy 2|p|²/m is 0.02 eV, as a mean over polarisations (0.03 across c and 0.00 along c). The first transition at that point whose mean Kane energy is 1 eV or more lies 0.08 eV higher.", "Some polarisation reaches 1 per μm at 3.43 eV, and at 3.54 eV all of them do, a spread of 0.11 eV. By axis, it is first reached at 3.43 eV across c and 3.54 eV along c.", "Up to 10 eV, the mean ε₂, smoothed, has a peak of 13 at 5.6 eV.", "Spin–orbit coupling, which is left out, narrows the least direct gap by 0.20 eV, and may move the onsets by as much."]}, "run_times": {"this_property": ["HSE06 single point with band energies (10 atoms, 75 k-points, bands at 5 k-points): 41 s on 16 vCPUs (AMD EPYC).", "r²SCAN+rVV10 single point with independent-particle optics, 2 runs (10 atoms, 75 k-points): 37 s (1 k-point for the optics, 22 empty bands) and 2.3 min (51 empty bands) on 4 vCPUs (AMD EPYC).", "Together these used 23 vCPU-minutes."]}}